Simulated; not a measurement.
{"formula": "Cu6Hg3As4S12", "space_group": "R3", "property": "band gap under pressure", "method": {"name": "r²SCAN, from cells of slightly less and more volume with the shape and atoms relaxed, at 0 K", "program": "dft", "known_error": "In our tests of r²SCAN on nine mostly stiff crystals without moments, the gap's dE/d ln V was on average 1.0 eV from the measured one and its dE/dP 7 meV per GPa, though a soft crystal's error per GPa can be many times that."}, "notes": ["The slopes leave out spin–orbit coupling, which can change them.", "The remaining notes are on the crystal's structure and ground state.", "r²SCAN puts Cu's and Ag's filled d levels too high, so such a compound's gap is typically 0.6 to 1.1 eV too narrow, and can close."], "values": {"gap_slope_with_pressure_meV_per_GPa": 54.5, "gap_slope_with_log_volume_eV": -3.33, "least_direct_gap_slope_with_log_volume_eV": -3.33, "hydrostatic_bulk_modulus_GPa": 61.1}, "structure": {"cell": {"a": 13.78, "c": 9.332}, "sites": [["Cu", "9b", 0.0347, 0.5964, 0], ["Cu", "9b", 0.0515, 0.1551, 0.6728], ["Hg", "9b", 0.109, 0.3638, 0.9971], ["As", "3a", 0, 0, 0.3093], ["As", "9b", 0.1698, 0.1164, 0.9906], ["S", "9b", 0.0386, 0.6099, 0.754], ["S", "9b", 0.0588, 0.1665, 0.4266], ["S", "9b", 0.11, 0.3448, 0.7197], ["S", "9b", 0.1933, 0.1295, 0.7486]], "relaxed_in": "r²SCAN", "starting_structure": "a measured one from the Crystallography Open Database"}, "ground_state": {"method": "r²SCAN", "program": "dft", "energy_above_hull_meV_per_atom": 29, "band_gap_eV": 0.53, "band_gap_with_spin_orbit_eV": 0.52, "magnetic_order": "none"}, "notes_on_the_results": {"notes": ["With 2% less and more volume (steps of 0.02 in ln V), and the shape and atoms relaxed, the pressure changes by +1.28 and −1.17 GPa, which is a bulk modulus of 61.1 GPa. Each 1% of volume changes a by 0.33% and c by 0.34%.", "The r²SCAN gap changes by +69 meV when squeezed and by −64 meV when stretched, so dE/d ln V is −3.33 eV and dE/dP is 54.5 meV per GPa.", "The gap stays direct, so the least direct gap has nearly the same slope."]}, "run_times": {"this_property": ["r²SCAN relaxation in a fixed cell, 5 runs (25 atoms, 100 k-points): from 42 s (3 steps) to 84 s (6 steps) on 16 vCPUs (AMD EPYC), summing to 5.1 min.", "r²SCAN single point with band energies, 3 runs (25 atoms, 54 k-points, bands at 28 k-points): 21 to 29 s each on 16 vCPUs (AMD EPYC), summing to 73 s.", "Together these used 1.7 vCPU-hours."]}}